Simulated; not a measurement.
{"formula": "NaHF2", "space_group": "I4/mcm", "property": "refractive index and optical absorption", "method": {"name": "r²SCAN by independent particles, moved to HSE06's gap, without excitons, local fields, phonons or spin–orbit coupling", "program": "dft", "known_error": "In our tests on 54 crystals with direct gaps over 1.2 eV, it missed the refractive index measured below the gap by 3% on average, while Abbe numbers were about a quarter too high, and absorption near the edge was often only half the measured."}, "notes": ["The onsets rest on HSE06's gap, which is too narrow in such halides, and leave out excitons, which lower a real edge and so take back part of that error. In our tests on five, that gap lay from 1.5 eV under the measured edge of absorption to 0.3 above it.", "The remaining notes are on the crystal's structure and ground state.", "The gap of a halide in r²SCAN is typically 25 to 35% too narrow, by our tests."], "structure": {"cell": {"a": 5.145, "c": 5.753}, "sites": [["Na", "4a", 0, 0, 0.25], ["H", "4d", 0, 0.5, 0], ["F", "8h", 0.1563, 0.6563, 0]], "relaxed_in": "r²SCAN", "starting_structure": "a calculated one from the Materials Cloud three-dimensional crystals database, as copied in the data set Massive Atomic Diversity"}, "values": {"refractive_index_at_long_wavelengths": 1.35, "electronic_permittivity": 1.81, "refractive_index_at_589_nm": 1.35, "refractive_index_at_589_nm_by_polarisation": {"across c": 1.36, "along c": 1.33}, "birefringence_at_long_wavelengths": 0.035, "birefringence_at_589_nm": 0.035, "abbe_number": 130, "onset_of_direct_absorption_at_1_per_μm_eV": 9.51, "onset_above_band_gap_eV": 0.05, "onset_of_direct_absorption_at_10_per_μm_eV": 10.23, "direct_absorption_at_589_nm_per_μm": 0, "efficiency_of_an_ideal_solar_cell_0.5_μm_thick_by_direct_absorption_percent": 0.0}, "measured": ["Measured on NaHF2 (R-3m): refractive index 1.26 (at 589 nm, middle principal value).", "Measured on NaHF2 (R-3m): refractive index 1.33 (single crystal, at 589 nm, along c).", "Measured on NaHF2 (R-3m): refractive index 1.331 (at 589 nm, greatest principal value)."], "ground_state": {"method": "r²SCAN", "program": "dft", "energy_above_hull_meV_per_atom": 18, "magnetic_order": "none"}, "notes_on_the_results": {"notes": ["Every transition is moved up by 1.34 eV, which makes the least direct gap 9.49 eV, as in HSE06. The band gap in HSE06 is 9.46 eV, and without phonons nothing is absorbed between the two.", "The transition across r²SCAN's least direct gap, at Γ, is allowed: its Kane energy 2|p|²/m is 5.15 eV, as a mean over polarisations (7.7 across c and 0.00 along c). That is summed over the 3 transitions within about 0.03 eV of the lowest.", "Some polarisation reaches 1 per μm at 9.50 eV, and at 10.19 eV all of them do, a spread of 0.68 eV. By axis, it is first reached at 9.50 eV across c and 10.19 eV along c.", "The remaining notes are on the crystal's structure and ground state.", "The crystal lies 18 meV per atom above another structure of this formula, a measured one (COD 1541847) in space group R-3m."]}, "run_times": {"this_property": ["HSE06 single point with band energies (8 atoms, 4×4×4 k-mesh, bands at 1 k-point): 5 s on 16 vCPUs (AMD EPYC).", "r²SCAN single point with independent-particle optics (8 atoms, 6×6×6 k-mesh, 48 bands, k·p interpolation between the k-points): 21 s on 4 vCPUs (AMD EPYC).", "r²SCAN single point with independent-particle optics (8 atoms, 6×6×6 k-mesh, 1 k-point for the optics, 17 empty bands): 5 s on 4 vCPUs (AMD EPYC).", "Together these used 3.1 vCPU-minutes."]}}